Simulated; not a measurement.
{"title": "Infrared bands before and after a step. H* + Cl* → HCl(g), at the two atoms of one dimer (Si–H and Ge–Cl) on Si(001)-2×1", "sort": "recombinative desorption", "process": "epitaxy on Si from the vapour, or its doping, pretreatment or contamination", "equation": "H* + Cl* → HCl(g)", "surface": "Si(001)-2×1: rows of dimers, eight to a cell. It is clean but for the reacting site. The site is the two atoms of one dimer (Si and Ge), of which the first bears H and the second Cl. In the equation, * marks a group on the surface.", "series": [{"series": "recombinative desorption, as the reaction changes (crystal: Si; face: (001)-2×1; cover of the other sites: none; site: the two atoms of one dimer; site's atoms: Si and Ge)", "what_changes": "the reaction", "here": "H* + Cl* → HCl(g), at the two atoms of one dimer (Si–H and Ge–Cl)"}, {"series": "recombinative desorption, as the cover of the other sites changes (reaction: H* + Cl* → HCl(g); crystal: Si; face: (001)-2×1; at the two atoms of one dimer (Si–H and Ge–Cl))", "what_changes": "the cover of the other sites", "here": "none"}, {"series": "recombinative desorption, as the site changes (reaction: H* + Cl* → HCl(g); crystal: Si; face: (001)-2×1; cover of the other sites: none; site's atoms: Si and Ge)", "what_changes": "the site", "here": "at the two atoms of one dimer (Si–H and Ge–Cl)"}], "method": {"structures": "The slab has 7 atomic layers, and was built at the bulk's r²SCAN+rVV10 lattice constants. Its lowest two layers are held, as is the underside's ending of H. The top's reconstruction and cover were chosen, and weren't tested against others. A learned potential (or in a few steps a rule) proposed the step's product, and r²SCAN+rVV10 in our DFT code relaxed it and the surface before the step. Lower forms may exist. The periodic cell is 15.37 by 15.37 Å at 90°, with about 10 Å of vacuum along z. For this record each method relaxed all but the 64 held atoms again, in that same cell, by our quasi-Newton optimiser on VASP's forces, to 0.015 eV/Å unless a doubt says otherwise.", "dft": "Plane-wave PAW DFT in VASP 6.6.1, with a cutoff of 520 eV, the single k-point (0.25, 0.25), Gaussian smearing of 0.02 eV, a dipole correction, and no spin unless a note says so. A value is r²SCAN+rVV10's unless it names another method.", "vibrations": "Each method's force constants are from central differences of its forces, at ±0.03 Å, or ±0.015 Å for an H on C, N, O, F or another H. Only the atoms whose positions are listed move: the added and the reacting groups, some other groups whose bond to H the step stretches, shortens or turns, and some of the atoms that hold them. The others are held in place, and atoms that a translation of the slab relates share their constants.", "bands": "A band gathers nearby modes with one assignment, and gives their summed intensity and their mean wavenumber, weighted by the intensities of r²SCAN+rVV10's modes. Another method's modes, and those with every moving H replaced by D, are matched by overlap, and left out where that is poor. Modes under 300 cm⁻¹ aren't given, nor the slab's own, nor most that are dark because like groups move out of phase. A band's coupling is the kinetic energy that the held neighbours would have as free masses, as a share of its own. It's stated from 4%, where the band is less sure, and the band is left out from 8%, or from 30% for a ligand's own motion. Some that are given still lie among the slab's own phonons, and would mix with them.", "assignments": "Our code makes the assignments, by each bond's share of the potential energy and the bends' kinetic energies. Shares are rough for bends, and for bonds in a ring or a bridge, so a name with a share under half is unsure too. “On” lists a group's bonded neighbours, and a dash says nothing of a bond's order. A force constant is the Cartesian one between the bond's two atoms, along the bond, and not a valence one.", "intensities": "An intensity is the usual double-harmonic one, per mole of cells, for only the named directions of the field. The normal one is from the slope of the whole cell's dipole, so it includes the slab's screening, and is that for a field in the vacuum. That slope is found from the forces in fields of ±0.1 V/Å. The in-plane one sums both directions, from PBEsol's Born charges by perturbation theory, with no dipole correction. These are rough on so few k-points, and what their sum misses zero by is taken off the slab's own heavy atoms. ", "anharmonicity": "“With anharmonicity” is an estimate for stretches of H, which takes each bond as a Morse oscillator whose exponent is from DFT's forces at ±0.06 Å, with one exponent for all of a carbon's H. It's rough for hydrogen-bonded groups."}, "known_errors": ["Against 31 measured bands of groups on semiconductors, r²SCAN+rVV10's wavenumbers (with anharmonicity for stretches of H, and otherwise harmonic) are a median 0.6% off, or 12 cm⁻¹, with 12 too high. 30 are within 6%, and the worst is 7% off. Of 23 differences of 20 cm⁻¹ or more between like bands, 23 have the right sign, and their median error is 30%. That passed our marks, which were a median of 2.5%, nine in ten within 6%, four signs in five, and differences to 50%.", "Intensities weren't checked on surfaces. In 21 measured bands of 8 small gases, r²SCAN+rVV10's are a median 18% off, and lie between 0.7 and 1.6 times the measured ones, which are themselves unsure by 10 to 20%.", "On 10 structures, letting one more shell of atoms move moved the bands above 1200 cm⁻¹ by a median of under 0.1% (at most 0.9%), and moved or split the lower ones by a median 0.7% (at most 7.4%). The former's intensities of over 10 km/mol changed by a median of under 1% (at most 87%).", "On 10 structures, a cutoff of 800 eV with finer grids (or on a metal a finer k-mesh and semicore shells) moved the bands above 1200 cm⁻¹ by a median 0.4% (at most 0.9%), and moved or split the lower ones by a median 0.2% (at most 2.1%). The former's intensities of over 10 km/mol changed by a median 3% (at most 25%).", "Wavenumbers are unscaled, and are for this one structure at rest, with its periodic images moving in phase. Overtones, Fermi resonances, line widths, temperature, other conformers and sites, and coupling to groups that are held are all left out."], "before_the_step": {"moving_atoms": "GeSiHCl", "modes_given": "4 of 12", "bands": [{"assignment": "Si–H stretch of SiH on Ge and two Si", "at": "Si11", "modes": 1, "harmonic_per_cm": {"r²SCAN+rVV10": 2182, "rev-vdW-DF2": 2102, "PBEsol": 2113}, "with_anharmonicity_per_cm": 2102, "harmonic_with_D_per_cm": 1570, "normal_intensity_km_per_mol": {"r²SCAN+rVV10": 10, "rev-vdW-DF2": 11, "PBEsol": 8.1}, "in_plane_intensity_km_per_mol": {"PBEsol": 18}, "bond_Å": {"r²SCAN+rVV10": 1.488, "rev-vdW-DF2": 1.501, "PBEsol": 1.503}, "force_constant_eV_per_Å2": 16.6}, {"assignment": "bend of SiH on Ge and two Si", "at": "Si11", "modes": 1, "harmonic_per_cm": {"r²SCAN+rVV10": 623, "rev-vdW-DF2": 597, "PBEsol": 589}, "harmonic_with_D_per_cm": 458, "normal_intensity_km_per_mol": {"r²SCAN+rVV10": 0.0, "rev-vdW-DF2": 0.0, "PBEsol": 0.0}, "in_plane_intensity_km_per_mol": {"PBEsol": 720}}, {"assignment": "bend of SiH on Ge and two Si", "at": "Si11", "modes": 1, "harmonic_per_cm": {"r²SCAN+rVV10": 587, "rev-vdW-DF2": 559, "PBEsol": 554}, "harmonic_with_D_per_cm": 439, "normal_intensity_km_per_mol": {"r²SCAN+rVV10": 0.1, "rev-vdW-DF2": 0.1, "PBEsol": 0.0}, "in_plane_intensity_km_per_mol": {"PBEsol": 87}}, {"assignment": "Ge–Cl stretch of Cl on Ge", "at": "Cl146", "modes": 1, "harmonic_per_cm": {"r²SCAN+rVV10": 382, "rev-vdW-DF2": 362, "PBEsol": 373}, "harmonic_with_D_per_cm": 381, "normal_intensity_km_per_mol": {"r²SCAN+rVV10": 16, "rev-vdW-DF2": 14, "PBEsol": 15}, "in_plane_intensity_km_per_mol": {"PBEsol": 28}, "bond_Å": {"r²SCAN+rVV10": 2.188, "rev-vdW-DF2": 2.211, "PBEsol": 2.191}, "force_constant_eV_per_Å2": 11.4}], "agreement": "rev-vdW-DF2's wavenumbers lie a mean 4.5% below r²SCAN+rVV10's, and it agrees on the order of 1 of 1 pair of bands 20 to 200 cm⁻¹ apart. PBEsol's wavenumbers lie a mean 4.1% below r²SCAN+rVV10's, and it agrees on the order of 1 of 1 pair of bands 20 to 200 cm⁻¹ apart.", "positions_Å": "Si11 8.42 7.69 13.76; Ge12 10.88 7.69 13.69; H145 7.89 7.69 15.15; Cl146 11.66 7.69 15.73"}, "difference_spectrum": {"about": "r²SCAN+rVV10's harmonic spectrum of the moving groups alone, after the step less before, for a field along the normal, with Gaussian lines 20 cm⁻¹ wide at half height. These are its largest peaks above 950 cm⁻¹ that come from the bands given, each as the km/mol of one line of the same height. A band that only shifts makes a loss beside a gain, though one of the two can be too low or too weak to be listed. Gases aren't included. Nor are any groups that were held, whose intensities can change by as much or more, as an adsorbate screens or turns them.", "peaks": [{"per_cm": 2182, "loss": 10, "mostly": "Si–H stretch of SiH on Ge and two Si"}]}, "notes": ["No bands were calculated after the step, where the reacting site has only bare atoms."], "run_times": ["r²SCAN+rVV10 relaxation in VASP, after a rough warm-up in PBEsol (146 atoms): 1,510 s on 32 vCPUs (AMD EPYC).", "r²SCAN+rVV10 force constants and dipole derivatives by finite differences in VASP, after a rough warm-up in PBEsol (146 atoms): 8,561 s on 32 vCPUs (AMD EPYC).", "r²SCAN+rVV10 forces in two fields along the normal in VASP, after a rough warm-up in PBEsol (146 atoms): 912 s on 32 vCPUs (AMD EPYC).", "rev-vdW-DF2 relaxation in VASP, after a rough warm-up in PBEsol (146 atoms): 1,210 s on 16 vCPUs (AMD EPYC).", "rev-vdW-DF2 force constants and dipole derivatives by finite differences in VASP, after a rough warm-up in PBEsol (146 atoms): 8,734 s on 16 vCPUs (AMD EPYC).", "rev-vdW-DF2 forces in two fields along the normal in VASP, after a rough warm-up in PBEsol (146 atoms): 1,304 s on 16 vCPUs (AMD EPYC).", "PBEsol relaxation in VASP, after a rough warm-up in PBEsol (146 atoms): 902 s on 16 vCPUs (Intel Xeon).", "PBEsol force constants and dipole derivatives by finite differences in VASP, after a rough warm-up in PBEsol (146 atoms): 2,908 s on 16 vCPUs (AMD EPYC).", "PBEsol Born charges by perturbation theory in VASP, after a rough warm-up in PBEsol (146 atoms): 2,474 s on 16 vCPUs (AMD EPYC).", "PBEsol forces in two fields along the normal in VASP, after a rough warm-up in PBEsol (146 atoms): 536 s on 16 vCPUs (AMD EPYC)."]}